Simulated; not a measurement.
{"material": "V₃Rh on ZnTe(001)", "family": "metallic compounds on III–V and II–VI semiconductors", "design": {"semiconductor": "ZnTe", "face": "(001)", "contact": "V3Rh"}, "name": "V₃Rh on ZnTe(001)", "semiconductor": "ZnTe", "semiconductor_face": "(001)", "contact": "V3Rh", "contact_structure": "relaxed from COD 1538188", "contact_space_group": "Pm-3n", "spin": "none, so any magnetic order is left out", "terminating_element": null, "segregated_element": null, "method": "Periodic cells of alternating semiconductor and contact, each with two interfaces and its own orientation of the contact, which takes the strain. The learned potential PET-MAD chose each cell's endings and arrangement. Our DFT code then relaxed all but the semiconductor's middle in r²SCAN (PAW, 480 eV). A barrier joins r²SCAN's Fermi level to the bulk's HSE06 band edges through the electrostatic potential in that middle, with spin–orbit coupling in the valence edge. It and the interface energy are means of the cell's two interfaces. The interface energy is against the bulk semiconductor and the strained contact, whose strain energy is the learned potential's, at the chemical potentials given, which are in the middle of any range that is left free, and against the pure element for any added atoms. That with no reservoir has each cell at the potentials that favour it least, of those that the two crystals allow. A relaxation has settled once its forces are under 0.12 eV/Å and the next step promises under 0.03 eV, or once they are under 0.35 eV/Å and two steps have gained under 0.03 eV.", "check_against_measurements": {"summary": "This method failed its comparison with measurements on such contacts. Against 47 published barriers of cleanly laid contacts on III–V crystals, nearly all pure metals and two on an antimony-covered face, it was 0.30 eV off (root mean square), and 0.19 eV too low on average. The difference between two contacts on one crystal was 0.22 eV off, which is worse than the 0.17 eV of predicting none, though the difference between two semiconductors under one metal did beat that. These compounds, the ordered alloys and interface energies are unchecked. So these values are this method's, and aren't known to be a real contact's.", "properties": {}}, "notes": ["with one cell, the barrier is that of the arrangement found, and another search could give a different one", "every interface is clean and at 0 K; the search lets the outer 3 to 4 Å of each crystal mix, which for a reactive metal can take up most or all of the contact, as that may be only 11 Å thick", "the search is short and can miss the lowest arrangement, and the barriers have no image lowering or band bending", "the k-mesh is shifted to leave out the zone's centre, so states at a band's very edge aren't sampled; a negative barrier means that the Fermi level lies in the band, and its size is rough", "VASP supplied the band edges' small steps from the k-mesh to the true extrema, and the spin–orbit shift", "the comparison with measurements above has no II–VI crystal; in a separate one, electron barriers on ZnS, ZnTe and CdTe were nearly 0.4 eV too low"], "caution": "Some of these results are doubtful; see the notes after them.", "electron_barrier_eV": 1.33, "hole_barrier_eV": 0.63, "hse06_band_gap_eV": 1.96, "interface_energy_J_per_m2": 1.37, "interface_energy_with_no_reservoir_J_per_m2": 1.67, "values_are": "means over the cells", "cells_without_a_result": 0, "barrier_standard_error_eV": 0.14, "barrier_standard_error_is": "from the 0.14 eV by which such a contact's cells usually scatter", "chemical_potentials_against_the_elements_eV": {"Zn": -0.57, "Te": -0.57, "V": -0.24, "Rh": -0.73}, "cells": [{"contact_face": "(100)", "contact_strains_percent": [1.8, 1.8], "area_angstrom2": 93.5, "formula": "Rh25Te46V75Zn40", "electron_barrier_eV": 1.33, "hole_barrier_eV": 0.63, "interface_energy_J_per_m2": 1.37, "k_mesh": [4, 4, 1], "largest_force_eV_per_angstrom": 0.06, "relaxation_settled": true, "thickest_mixed_layer_angstrom": 0.8, "contact_atoms": 100, "contact_atoms_over_3.6_angstrom_from_the_semiconductors": 67, "structure_from_the_learned_potential": {"lattice_angstrom": [[4.324, 8.647, 0.0], [-8.647, 4.324, 0.0], [0.106, 1.58, 40.789]], "species": ["V", "V", "V", "V", "Rh", "Rh", "V", "Rh", "V", "V", "V", "V", "Rh", "V", "V", "V", "V", "V", "V", "Te", "Te", "Rh", "Zn", "Te", "Te", "Te", "Zn", "Zn", "Zn", "Zn", "Te", "Te", "Te", "Te", "Te", "Zn", "Zn", "Zn", "Zn", "Zn", "Te", "Te", "Te", "Te", "Te", "Zn", "Zn", "Zn", "Zn", "Zn", "Te", "Te", "Te", "Te", "Te", "Zn", "Zn", "Zn", "Zn", "Zn", "Te", "Te", "Te", "Te", "Te", "Zn", "Zn", "Zn", "Zn", "Zn", "Te", "Te", "Te", "Te", "Te", "Zn", "Zn", "Zn", "Zn", "Zn", "Te", "Te", "Te", "Te", "Te", "Zn", "Zn", "Zn", "Zn", "Zn", "Te", "Te", "Te", "Te", "Te", "Zn", "Zn", "Zn", "Te", "Zn", "Te", "Te", "Te", "Te", "Te", "Zn", "V", "V", "V", "V", "V", "V", "V", "V", "Rh", "V", "Rh", "V", "Rh", "V", "Rh", "V", "V", "V", "V", "V", "V", "V", "V", "V", "Rh", "Rh", "Rh", "Rh", "V", "V", "V", "V", "V", "V", "V", "V", "V", "V", "V", "V", "V", "V", "V", "V", "Rh", "Rh", "Rh", "Rh", "V", "V", "V", "V", "V", "V", "V", "V", "Rh", "Rh", "Rh", "Rh", "V", "V", "V", "V", "V", "V", "V", "V", "V", "V", "V", "V", "V", "V", "V", "V", "Rh", "Rh", "Rh", "Rh"], "cartesian_positions_angstrom": [[-5.003, 7.305, -16.269], [-2.815, 11.585, -16.292], [1.507, 9.442, -16.263], [-0.654, 5.127, -16.187], [3.621, 8.305, -15.231], [-0.665, 10.458, -15.196], [1.501, 6.725, -15.206], [-2.838, 6.304, -15.153], [-5.008, 10.025, -15.196], [-7.155, 5.578, -15.153], [-0.652, 7.847, -15.158], [-2.806, 8.945, -15.139], [1.511, 4.061, -15.083], [-4.951, 4.508, -15.067], [-0.662, 2.474, -15.018], [-2.746, 3.471, -15.005], [-2.749, 11.695, -14.091], [1.556, 9.476, -14.04], [-0.798, 5.25, -13.915], [-5.308, 6.683, -13.551], [-0.096, 0.691, -12.896], [-3.166, 4.99, -12.844], [-2.249, 7.405, -12.778], [-4.518, 2.677, -12.756], [-3.985, 9.77, -12.718], [0.619, 7.274, -12.716], [1.092, 3.996, -12.552], [-1.435, 3.14, -12.477], [-2.217, 10.878, -10.873], [2.055, 6.624, -10.388], [-2.2, 4.451, -10.196], [-6.535, 8.47, -10.009], [-2.023, 8.475, -9.971], [-6.522, 4.565, -9.898], [2.233, 9.008, -9.741], [-4.312, 4.276, -8.523], [-0.098, 4.343, -8.503], [-4.189, 8.563, -8.436], [-8.576, 4.353, -8.274], [0.054, 8.654, -8.307], [-0.004, 10.847, -6.866], [-4.312, 6.43, -6.905], [-4.324, 10.751, -6.903], [-0.006, 2.243, -6.853], [0.002, 6.445, -6.881], [2.162, 6.486, -5.35], [-2.162, 2.162, -5.35], [-2.162, 6.486, -5.35], [-2.162, 10.809, -5.35], [-6.486, 6.486, -5.35], [2.162, 8.647, -3.822], [-2.162, 4.324, -3.822], [-2.162, 8.647, -3.822], [-6.486, 4.324, -3.822], [-6.486, 8.647, -3.822], [-4.324, 8.647, -2.293], [0.0, 0.0, -2.293], [0.0, 4.324, -2.293], [0.0, 8.647, -2.293], [-4.324, 4.324, -2.293], [-4.324, 10.809, -0.764], [0.0, 2.162, -0.764], [0.0, 6.486, -0.764], [0.0, 10.809, -0.764], [-4.324, 6.486, -0.764], [-2.162, 6.486, 0.764], [-2.162, 10.809, 0.764], [-6.486, 6.486, 0.764], [2.162, 6.486, 0.764], [-2.162, 2.162, 0.764], [-2.162, 8.647, 2.293], [-6.486, 4.324, 2.293], [-6.486, 8.647, 2.293], [2.162, 8.647, 2.293], [-2.162, 4.324, 2.293], [0.0, 4.324, 3.822], [0.0, 8.647, 3.822], [-4.324, 4.324, 3.822], [-4.324, 8.647, 3.822], [-8.647, 4.324, 3.822], [0.0, 6.486, 5.35], [0.0, 10.809, 5.35], [-4.324, 6.486, 5.35], [-4.324, 10.809, 5.35], [0.0, 2.162, 5.35], [-6.478, 6.33, 6.782], [2.162, 6.571, 6.785], [-2.182, 2.202, 6.906], [-2.168, 6.498, 6.991], [-2.17, 10.811, 6.935], [-6.355, 8.609, 8.146], [1.954, 8.65, 8.313], [-6.311, 4.322, 8.409], [-2.294, 4.375, 8.667], [-2.093, 8.633, 8.641], [-0.039, 0.067, 9.292], [0.106, 3.978, 9.431], [-4.437, 8.75, 9.941], [-0.299, 1.899, 11.355], [-2.392, 8.055, 11.459], [-5.03, 2.886, 11.556], [-5.076, 6.338, 11.557], [-4.475, 11.31, 11.562], [1.014, 8.481, 11.636], [1.22, 5.006, 11.677], [-2.483, 5.072, 11.602], [-4.907, 8.864, 12.688], [-7.006, 4.521, 12.766], [-2.677, 2.297, 12.784], [-0.556, 6.647, 12.882], [2.162, 6.687, 13.742], [-3.204, 6.753, 13.729], [3.246, 8.883, 13.794], [-4.348, 4.456, 13.793], [-1.637, 4.485, 13.941], [-0.003, 2.365, 13.992], [-5.972, 6.698, 14.027], [-2.198, 8.825, 14.05], [-3.722, 10.956, 14.036], [-1.095, 10.971, 14.096], [0.457, 8.86, 14.116], [1.068, 4.503, 14.188], [-7.036, 4.519, 15.034], [-4.884, 8.842, 15.071], [-2.708, 2.351, 15.073], [-0.552, 6.658, 15.113], [-0.571, 3.97, 16.324], [-4.859, 6.134, 16.235], [1.633, 8.296, 16.267], [-2.725, 10.464, 16.35], [-0.561, 1.255, 16.244], [-4.869, 3.465, 16.276], [1.636, 5.648, 16.307], [-2.732, 7.737, 16.256], [-2.73, 5.063, 16.211], [-7.036, 7.205, 16.339], [-0.567, 9.386, 16.386], [-4.888, 11.552, 16.231], [-2.714, 2.358, 17.449], [-7.042, 4.52, 17.442], [-0.566, 6.674, 17.462], [-4.875, 8.835, 17.428], [-0.018, 2.357, 18.629], [-4.327, 4.536, 18.625], [2.156, 6.689, 18.646], [-2.19, 8.828, 18.646], [1.068, 4.526, 18.639], [-3.264, 6.671, 18.632], [3.228, 8.841, 18.618], [-1.092, 11.019, 18.641], [-1.65, 4.526, 18.64], [-5.946, 6.676, 18.641], [0.538, 8.833, 18.651], [-3.815, 11.008, 18.63], [-2.714, 2.362, 19.805], [-7.04, 4.523, 19.793], [-0.558, 6.677, 19.83], [-4.879, 8.84, 19.844], [-0.557, 3.985, 21.002], [-4.867, 6.135, 20.996], [1.607, 8.301, 20.977], [-2.716, 10.468, 20.962], [-0.554, 1.284, 20.962], [-4.874, 3.45, 20.973], [1.598, 5.596, 20.999], [-2.719, 7.75, 20.998], [-2.714, 5.063, 21.012], [-7.043, 7.221, 20.992], [-0.559, 9.384, 20.968], [-4.88, 11.547, 20.972], [-2.716, 2.371, 22.164], [-7.037, 4.523, 22.152], [-0.558, 6.677, 22.202], [-4.886, 8.84, 22.182], [-0.013, 2.376, 23.329], [-4.327, 4.533, 23.351], [2.139, 6.675, 23.318], [-2.173, 8.86, 23.307], [1.071, 4.516, 23.381], [-3.257, 6.692, 23.395], [3.217, 8.832, 23.269], [-1.107, 11.0, 23.29], [-1.63, 4.528, 23.393], [-5.944, 6.675, 23.341], [0.515, 8.856, 23.318], [-3.8, 11.0, 23.317]]}, "structure_relaxed_in_r2scan": {"lattice_angstrom": [[4.324, 8.647, 0.0], [-8.647, 4.324, 0.0], [0.112, 1.524, 40.802]], "species": ["V", "V", "V", "V", "Rh", "Rh", "V", "Rh", "V", "V", "V", "V", "Rh", "V", "V", "V", "V", "V", "V", "Te", "Te", "Rh", "Zn", "Te", "Te", "Te", "Zn", "Zn", "Zn", "Zn", "Te", "Te", "Te", "Te", "Te", "Zn", "Zn", "Zn", "Zn", "Zn", "Te", "Te", "Te", "Te", "Te", "Zn", "Zn", "Zn", "Zn", "Zn", "Te", "Te", "Te", "Te", "Te", "Zn", "Zn", "Zn", "Zn", "Zn", "Te", "Te", "Te", "Te", "Te", "Zn", "Zn", "Zn", "Zn", "Zn", "Te", "Te", "Te", "Te", "Te", "Zn", "Zn", "Zn", "Zn", "Zn", "Te", "Te", "Te", "Te", "Te", "Zn", "Zn", "Zn", "Zn", "Zn", "Te", "Te", "Te", "Te", "Te", "Zn", "Zn", "Zn", "Te", "Zn", "Te", "Te", "Te", "Te", "Te", "Zn", "V", "V", "V", "V", "V", "V", "V", "V", "Rh", "V", "Rh", "V", "Rh", "V", "Rh", "V", "V", "V", "V", "V", "V", "V", "V", "V", "Rh", "Rh", "Rh", "Rh", "V", "V", "V", "V", "V", "V", "V", "V", "V", "V", "V", "V", "V", "V", "V", "V", "Rh", "Rh", "Rh", "Rh", "V", "V", "V", "V", "V", "V", "V", "V", "Rh", "Rh", "Rh", "Rh", "V", "V", "V", "V", "V", "V", "V", "V", "V", "V", "V", "V", "V", "V", "V", "V", "Rh", "Rh", "Rh", "Rh"], "cartesian_positions_angstrom": [[-4.977, 7.358, -16.308], [-2.815, 11.639, -16.351], [1.509, 9.499, -16.305], [-0.672, 5.185, -16.243], [3.654, 8.395, -15.252], [-0.666, 10.539, -15.211], [1.528, 6.804, -15.215], [-2.809, 6.341, -15.122], [-5.011, 10.082, -15.202], [-7.134, 5.646, -15.15], [-0.646, 7.885, -15.152], [-2.815, 8.982, -15.123], [1.518, 4.12, -15.143], [-4.942, 4.547, -15.104], [-0.655, 2.518, -15.047], [-2.769, 3.523, -15.044], [-2.755, 11.737, -14.136], [1.549, 9.5, -14.086], [-0.722, 5.287, -14.03], [-5.216, 6.755, -13.624], [-0.087, 0.764, -12.885], [-3.171, 4.996, -12.85], [-2.214, 7.369, -12.692], [-4.54, 2.721, -12.767], [-4.001, 9.843, -12.723], [0.636, 7.308, -12.721], [1.067, 4.029, -12.595], [-1.415, 3.216, -12.536], [-2.178, 10.871, -10.848], [2.097, 6.615, -10.388], [-2.236, 4.422, -10.215], [-6.547, 8.452, -10.051], [-2.027, 8.459, -9.972], [-6.531, 4.554, -9.873], [2.24, 8.991, -9.713], [-4.319, 4.246, -8.522], [-0.123, 4.339, -8.555], [-4.197, 8.548, -8.442], [-8.573, 4.343, -8.246], [0.067, 8.627, -8.295], [-0.01, 10.825, -6.855], [-4.31, 6.416, -6.904], [-4.322, 10.73, -6.893], [-0.006, 2.253, -6.85], [-0.003, 6.42, -6.879], [2.162, 6.486, -5.35], [-2.162, 2.162, -5.35], [-2.162, 6.486, -5.35], [-2.162, 10.809, -5.35], [-6.486, 6.486, -5.35], [2.162, 8.647, -3.822], [-2.162, 4.324, -3.822], [-2.162, 8.647, -3.822], [-6.486, 4.324, -3.822], [-6.486, 8.647, -3.822], [-4.324, 8.647, -2.293], [0.0, 0.0, -2.293], [0.0, 4.324, -2.293], [0.0, 8.647, -2.293], [-4.324, 4.324, -2.293], [-4.324, 10.809, -0.764], [0.0, 2.162, -0.764], [0.0, 6.486, -0.764], [0.0, 10.809, -0.764], [-4.324, 6.486, -0.764], [-2.162, 6.486, 0.764], [-2.162, 10.809, 0.764], [-6.486, 6.486, 0.764], [2.162, 6.486, 0.764], [-2.162, 2.162, 0.764], [-2.162, 8.647, 2.293], [-6.486, 4.324, 2.293], [-6.486, 8.647, 2.293], [2.162, 8.647, 2.293], [-2.162, 4.324, 2.293], [0.0, 4.324, 3.822], [0.0, 8.647, 3.822], [-4.324, 4.324, 3.822], [-4.324, 8.647, 3.822], [-8.647, 4.324, 3.822], [0.0, 6.486, 5.35], [0.0, 10.809, 5.35], [-4.324, 6.486, 5.35], [-4.324, 10.809, 5.35], [0.0, 2.162, 5.35], [-6.479, 6.315, 6.769], [2.166, 6.58, 6.781], [-2.172, 2.188, 6.906], [-2.17, 6.51, 7.019], [-2.182, 10.817, 6.941], [-6.352, 8.603, 8.126], [1.948, 8.647, 8.324], [-6.315, 4.327, 8.407], [-2.301, 4.372, 8.676], [-2.138, 8.632, 8.68], [-0.038, 0.096, 9.282], [0.1, 4.041, 9.409], [-4.476, 8.769, 9.97], [-0.305, 1.924, 11.396], [-2.357, 8.024, 11.476], [-5.034, 2.914, 11.602], [-5.007, 6.374, 11.569], [-4.429, 11.322, 11.583], [1.009, 8.506, 11.684], [1.268, 5.028, 11.647], [-2.458, 5.065, 11.603], [-4.898, 8.903, 12.718], [-7.034, 4.565, 12.822], [-2.662, 2.311, 12.851], [-0.515, 6.636, 12.915], [2.166, 6.707, 13.804], [-3.176, 6.736, 13.753], [3.245, 8.873, 13.798], [-4.308, 4.468, 13.844], [-1.634, 4.498, 13.973], [0.013, 2.393, 14.028], [-5.93, 6.693, 14.039], [-2.182, 8.839, 14.019], [-3.742, 10.999, 14.059], [-1.099, 10.934, 14.104], [0.486, 8.865, 14.152], [1.068, 4.49, 14.133], [-7.02, 4.537, 15.074], [-4.869, 8.838, 15.094], [-2.701, 2.353, 15.117], [-0.552, 6.672, 15.152], [-0.556, 3.982, 16.317], [-4.854, 6.146, 16.238], [1.63, 8.301, 16.282], [-2.714, 10.474, 16.35], [-0.539, 1.277, 16.259], [-4.87, 3.45, 16.294], [1.632, 5.619, 16.304], [-2.714, 7.764, 16.273], [-2.726, 5.078, 16.222], [-7.016, 7.211, 16.336], [-0.563, 9.383, 16.395], [-4.871, 11.555, 16.239], [-2.703, 2.363, 17.467], [-7.031, 4.525, 17.459], [-0.542, 6.678, 17.49], [-4.873, 8.849, 17.44], [-0.006, 2.37, 18.632], [-4.316, 4.545, 18.637], [2.173, 6.701, 18.644], [-2.182, 8.845, 18.654], [1.082, 4.524, 18.643], [-3.259, 6.674, 18.631], [3.231, 8.84, 18.626], [-1.084, 11.017, 18.656], [-1.632, 4.53, 18.638], [-5.941, 6.688, 18.64], [0.532, 8.85, 18.661], [-3.792, 11.013, 18.64], [-2.7, 2.372, 19.81], [-7.029, 4.532, 19.798], [-0.547, 6.685, 19.818], [-4.873, 8.848, 19.832], [-0.54, 3.994, 20.996], [-4.852, 6.145, 20.998], [1.618, 8.304, 20.983], [-2.702, 10.47, 20.976], [-0.546, 1.288, 20.97], [-4.865, 3.449, 20.987], [1.616, 5.606, 20.994], [-2.708, 7.77, 20.996], [-2.71, 5.08, 21.004], [-7.037, 7.237, 20.986], [-0.553, 9.389, 20.982], [-4.878, 11.556, 20.976], [-2.705, 2.384, 22.146], [-7.024, 4.533, 22.129], [-0.55, 6.685, 22.178], [-4.869, 8.841, 22.158], [-0.005, 2.374, 23.33], [-4.32, 4.552, 23.356], [2.158, 6.679, 23.323], [-2.164, 8.882, 23.32], [1.087, 4.514, 23.362], [-3.248, 6.715, 23.387], [3.23, 8.846, 23.281], [-1.086, 11.005, 23.313], [-1.611, 4.536, 23.371], [-5.94, 6.698, 23.343], [0.535, 8.853, 23.328], [-3.796, 11.009, 23.333]]}}], "notes_on_the_results": {"notes": ["in cell 1 the two interfaces together are rich in the semiconductor's anions, as the search could choose among a face's endings and add atoms; a real contact with fewer to draw on could have another barrier", "the search could add or remove atoms at the chemical potentials given, as if from a reservoir, and the interface energy includes what that gained; had the two crystals been their only source, with pure elements left over, the same cells would give 1.67 J/m², or less if those elements reacted in turn", "the calculated gap is 0.2 to 0.4 eV narrower than the measured one"]}, "run_times": ["structure search with the learned potential PET-MAD (186 atoms): 1,547 s on 16 vCPUs (AMD EPYC).", "r²SCAN relaxation in our DFT code (186 atoms): 256 s on 60 vCPUs (AMD EPYC).", "r²SCAN single point in our DFT code (186 atoms): 1,173 s on 60 vCPUs (AMD EPYC)."]}